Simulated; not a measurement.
{"series": "Loss of L from ReCp(CO)2L as a neutral molecule, in the gas", "what_changes": "the ligand L", "about": "These values are gathered from the members' own records, and the series may have further members that aren't given here. A pair of members is compared in the methods that have both. The methods disagree on it if two put it in opposite orders, each by more than any stated margin, and it's otherwise too close to tell if one is within that margin. Signs are counted likewise. A percentage is null where the mean size is within the margin. Agreement between methods doesn't show that they're right.", "quantities": [{"quantity": "the reaction's enthalpy at 298 K, in kJ/mol", "methods_and_checks": ["Single points, in Gaussian bases, on PBE0-D3(BJ) structures, with shared vibrational and spin–orbit terms. CCSD(T) is in a triple-zeta basis, with MP2's correction to quadruple zeta. A member may never have been made. The check that follows covers only the members that are marked as within it. On 25 measured binding enthalpies of neutral ligands (mostly CO on transition metals, and amines and ethers on group 13), ωB97M-V is off by a mean of 13 kJ/mol (12%), and misses the marks that were set beforehand."], "members": [{"member": "ReCp(C2H4)(CO)2 (L = C2H4, ethylene)", "ωB97M-V": 218.3, "PBE0-D3(BJ)": 226.4, "r²SCAN-D4": 222.1, "ωB97M(2)": 230.8, "CCSD(T)": 216.7}, {"member": "ReCp(vtms)(CO)2 (L = vtms, vinyltrimethylsilane)", "ωB97M-V": 224.6, "PBE0-D3(BJ)": 231.3, "r²SCAN-D4": 223.7, "ωB97M(2)": 239.4, "CCSD(T)": 226.0}, {"member": "ReCp(C2Me2)(CO)2 (L = C2Me2, 2-butyne)", "ωB97M-V": 206.0, "PBE0-D3(BJ)": 217.0, "r²SCAN-D4": 214.4, "ωB97M(2)": 218.2, "CCSD(T)": 207.7}, {"member": "ReCp(CO)3 (L = CO, carbonyl)", "ωB97M-V": 276.7, "PBE0-D3(BJ)": 304.7, "r²SCAN-D4": 311.3, "ωB97M(2)": 290.2, "CCSD(T)": 277.1}, {"member": "ReCp(CO)2(N2) (L = N2, dinitrogen)", "ωB97M-V": 137.9, "PBE0-D3(BJ)": 162.5, "r²SCAN-D4": 172.6, "ωB97M(2)": 151.5, "CCSD(T)": 140.3}, {"member": "ReCp(CO)2(CNMe) (L = CNMe, methyl isocyanide)", "ωB97M-V": 272.7, "PBE0-D3(BJ)": 298.6, "r²SCAN-D4": 300.7, "ωB97M(2)": 289.8, "CCSD(T)": 278.1}, {"member": "ReCp(CO)2(PF3) (L = PF3, trifluorophosphine)", "ωB97M-V": 278.3, "PBE0-D3(BJ)": 290.9, "r²SCAN-D4": 290.2, "ωB97M(2)": 291.9, "CCSD(T)": 282.5}, {"member": "ReCp(CO)2(PH3) (L = PH3, phosphine)", "ωB97M-V": 229.0, "PBE0-D3(BJ)": 242.8, "r²SCAN-D4": 236.7, "ωB97M(2)": 244.4, "CCSD(T)": 233.0}, {"member": "ReCp(CO)2(PMe3) (L = PMe3, trimethylphosphine)", "ωB97M-V": 290.0, "PBE0-D3(BJ)": 302.4, "r²SCAN-D4": 296.7, "ωB97M(2)": 307.5, "CCSD(T)": 296.1}, {"member": "ReCp(CO)2(PEt3) (L = PEt3, triethylphosphine)", "ωB97M-V": 300.5, "PBE0-D3(BJ)": 311.3, "r²SCAN-D4": 304.0, "ωB97M(2)": 317.6, "CCSD(T)": 305.3}, {"member": "ReCp(CO)2(NH3) (L = NH3, ammine)", "ωB97M-V": 157.0, "PBE0-D3(BJ)": 160.4, "r²SCAN-D4": 158.4, "ωB97M(2)": 166.8, "CCSD(T)": 159.4}, {"member": "ReCp(CO)2(NMe3) (L = NMe3, trimethylamine)", "ωB97M-V": 176.3, "PBE0-D3(BJ)": 171.3, "r²SCAN-D4": 173.0, "ωB97M(2)": 193.3, "CCSD(T)": 186.4}, {"member": "ReCp(CO)2(py) (L = py, pyridine)", "ωB97M-V": 181.4, "PBE0-D3(BJ)": 188.8, "r²SCAN-D4": 192.8, "ωB97M(2)": 199.4, "CCSD(T)": 191.1}, {"member": "ReCp(CO)2(NCMe) (L = NCMe, acetonitrile)", "ωB97M-V": 165.4, "PBE0-D3(BJ)": 183.8, "r²SCAN-D4": 187.3, "ωB97M(2)": 180.6, "CCSD(T)": 170.8}, {"member": "ReCp(CO)2(OH2) (L = OH2, aqua)", "ωB97M-V": 98.8, "PBE0-D3(BJ)": 96.6, "r²SCAN-D4": 100.5, "ωB97M(2)": 104.8, "CCSD(T)": 97.6}, {"member": "ReCp(CO)2(thf) (L = thf, tetrahydrofuran)", "ωB97M-V": 127.8, "PBE0-D3(BJ)": 121.6, "r²SCAN-D4": 126.2, "ωB97M(2)": 139.4, "CCSD(T)": 132.6}, {"member": "ReCp(CO)2(SMe2) (L = SMe2, dimethyl sulfide)", "ωB97M-V": 200.7, "PBE0-D3(BJ)": 210.1, "r²SCAN-D4": 208.6, "ωB97M(2)": 217.7, "CCSD(T)": 207.2}], "agreement": {"margin": 4.0, "all methods": {"on_each_member's_sign": {"agree": 17, "disagree": 0}, "on_each_pair's_order": {"agree": 124, "disagree": 6, "too_close_to_tell": 6}}, "PBE0-D3(BJ) against ωB97M-V": {"on_each_member's_sign": {"agree": 17, "disagree": 0}, "on_each_pair's_order": {"agree": 129, "disagree": 2, "too_close_to_tell": 5}, "mean_difference": 10.5, "mean_absolute_difference_as_percent_of_the_mean_size": 5.8, "mean_absolute_difference_in_changes_between_members_as_percent_of_their_mean_size": 16.0}, "r²SCAN-D4 against ωB97M-V": {"on_each_member's_sign": {"agree": 17, "disagree": 0}, "on_each_pair's_order": {"agree": 125, "disagree": 5, "too_close_to_tell": 6}, "mean_difference": 10.5, "mean_absolute_difference_as_percent_of_the_mean_size": 5.3, "mean_absolute_difference_in_changes_between_members_as_percent_of_their_mean_size": 18.6}, "ωB97M(2) against ωB97M-V": {"on_each_member's_sign": {"agree": 17, "disagree": 0}, "on_each_pair's_order": {"agree": 132, "disagree": 0, "too_close_to_tell": 4}, "mean_difference": 14.2, "mean_absolute_difference_as_percent_of_the_mean_size": 6.8, "mean_absolute_difference_in_changes_between_members_as_percent_of_their_mean_size": 4.9}, "CCSD(T) against ωB97M-V": {"on_each_member's_sign": {"agree": 17, "disagree": 0}, "on_each_pair's_order": {"agree": 133, "disagree": 0, "too_close_to_tell": 3}, "mean_difference": 3.91, "mean_absolute_difference_as_percent_of_the_mean_size": 2.0, "mean_absolute_difference_in_changes_between_members_as_percent_of_their_mean_size": 5.3}}}, {"quantity": "the length of the bond that breaks, in Å", "methods_and_checks": ["Relaxed in PBE0-D3(BJ), in the DFT code. On 33 measured gas-phase bond lengths, PBE0-D3(BJ) is off by a mean of 0.009 Å (0.5%), and passes the marks that were set beforehand."], "members": [{"member": "ReCp(CO)3 (L = CO, carbonyl)", "PBE0-D3(BJ)": 1.908}, {"member": "ReCp(CO)2(N2) (L = N2, dinitrogen)", "PBE0-D3(BJ)": 1.967}, {"member": "ReCp(CO)2(CNMe) (L = CNMe, methyl isocyanide)", "PBE0-D3(BJ)": 1.951}, {"member": "ReCp(CO)2(PF3) (L = PF3, trifluorophosphine)", "PBE0-D3(BJ)": 2.209}, {"member": "ReCp(CO)2(PH3) (L = PH3, phosphine)", "PBE0-D3(BJ)": 2.298}, {"member": "ReCp(CO)2(PMe3) (L = PMe3, trimethylphosphine)", "PBE0-D3(BJ)": 2.314}, {"member": "ReCp(CO)2(PEt3) (L = PEt3, triethylphosphine)", "PBE0-D3(BJ)": 2.323}, {"member": "ReCp(CO)2(NH3) (L = NH3, ammine)", "PBE0-D3(BJ)": 2.204}, {"member": "ReCp(CO)2(NMe3) (L = NMe3, trimethylamine)", "PBE0-D3(BJ)": 2.239}, {"member": "ReCp(CO)2(py) (L = py, pyridine)", "PBE0-D3(BJ)": 2.13}, {"member": "ReCp(CO)2(NCMe) (L = NCMe, acetonitrile)", "PBE0-D3(BJ)": 2.013}, {"member": "ReCp(CO)2(OH2) (L = OH2, aqua)", "PBE0-D3(BJ)": 2.247}, {"member": "ReCp(CO)2(thf) (L = thf, tetrahydrofuran)", "PBE0-D3(BJ)": 2.195}, {"member": "ReCp(CO)2(SMe2) (L = SMe2, dimethyl sulfide)", "PBE0-D3(BJ)": 2.356}]}]}